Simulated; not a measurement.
{"formula": "PbCrO4", "space_group": "P2_1/c", "property": "relaxed structure and ground state", "method": {"name": "B3LYP", "program": "dft", "in_general": "The crystal is relaxed with density functional theory in a plane-wave PAW code, using B3LYP, a hybrid functional that was fitted to molecules, with a fifth of exact exchange, with spin. DFT starts from a learned potential's guess (PET-MAD or PET-OMat) where that lies near the starting structure, and from the starting structure too where the guess goes far. A few collinear magnetic orders are tried wherever a moment survives, and the relaxation keeps the starting symmetry unless such an order lowers it. All this is at 0 K, for perfectly ordered crystals, without zero-point energy, spin–orbit coupling, a Hubbard U or long-range dispersion forces. Here r²SCAN relaxes each crystal first and searches its magnetic orders. B3LYP then relaxes it again on a coarser k-mesh, and its energy is corrected to the usual mesh by the change that r²SCAN shows between the two. In HSE06, where we tested it, that leaves an error of about 2 meV per atom in an insulator, and up to 20 in a metal. Where both functionals give a crystal no moments and a gap of over 0.15 eV, and r²SCAN shows that the coarser mesh displaces its structure, that is corrected in the same way.", "caveats": ["Spin–orbit coupling, which is left out, may narrow this gap. In our tests on 186 insulators with lead, pooled over methods from PBE and r²SCAN to hybrids and G₀W₀, it took 0.3 eV off the gap in the median, and up to 1.4."]}, "structure": {"cell": {"a": 6.986, "b": 7.717, "c": 8.837, "beta": 126.62}, "sites": [["Pb", "4e", 0.1925, 0.1215, 0.2864], ["Cr", "4e", 0.3149, 0.6648, 0.2019], ["O", "4e", 0.1531, 0.6569, 0.6254], ["O", "4e", 0.1796, 0.522, 0.2436], ["O", "4e", 0.3498, 0.5918, 0.0425], ["O", "4e", 0.4183, 0.2057, 0.1119]], "relaxed_in": "B3LYP", "starting_structure": "a measured one from the Crystallography Open Database", "before_relaxation": {"space_group": "P2_1/c", "cell": {"a": 6.799, "b": 7.438, "c": 8.727, "beta": 127.11}, "sites": [["Pb", "4e", 0.1756, 0.1455, 0.2787], ["Cr", "4e", 0.3192, 0.6636, 0.2011], ["O", "4e", 0.1355, 0.6575, 0.6245], ["O", "4e", 0.1964, 0.5042, 0.2538], ["O", "4e", 0.3437, 0.5999, 0.0295], ["O", "4e", 0.396, 0.2141, 0.1141]]}}, "values": {"volume_Å3_per_atom": 15.93, "density_g_per_cm3": 5.61, "formation_energy_eV_per_atom": -1.667, "band_gap_eV": 3.53, "least_direct_gap_eV": 3.65, "magnetic_order": "none"}, "measured": ["Measured at an unlisted temperature: a = 6.799 Å, b = 7.438 Å, c = 8.727 Å and β = 127.11° (Effenberger and Pertlik, Zeitschrift für Kristallographie, 1986; COD 9015975). The relaxed volume is 8.6% larger. In the measured cell, the relaxed fractional coordinates put every atom within 0.21 Å of its measured place."], "notes_on_the_results": {"notes": ["Relaxed PbCrO₄: space group P2_1/c, 24 atoms in the primitive cell, 15.93 Å³ per atom, 5.61 g/cm³", "Neighbours: Pb has 7 O at 2.46 to 2.94 Å [1 more O at 3.11 Å]. Cr has 4 O at 1.62 to 1.67 Å [CrO₄ tetrahedron, angles 105 to 112°]. O1 has 1 Cr at 1.65 Å and 2 Pb at 2.50 and 2.94 Å. O2 has 1 Cr at 1.63 Å and 1 Pb at 2.57 Å (Cr–O–Pb 118°). O3 has 1 Cr at 1.67 Å and 2 Pb at 2.46 and 2.61 Å. O4 has 1 Cr at 1.62 Å and 2 Pb at 2.67 and 2.86 Å. The shortest Pb–Cr distance is 3.40 Å.", "Formation energy: −1.667 eV per atom, from fcc Pb (space group Fm-3m), antiferromagnetic bcc Cr (space group Im-3m) and O₂ molecules.", "Magnetism: no moments. No lower state with moments came from a search in r²SCAN, or from a start with high spins in B3LYP.", "r²SCAN had relaxed the crystal to 14.69 Å³ per atom.", "Band gap (B3LYP): 3.53 eV, indirect, from a point near k = (0.44, 0, −0.33) to the zone-boundary point k = (0.5, 0, 0). The least direct gap is 3.65 eV, at a point near k = (0.49, 0.03, −0.19). Spin–orbit coupling, which is left out, may narrow this gap. In our tests on 186 insulators with lead, pooled over methods from PBE and r²SCAN to hybrids and G₀W₀, it took 0.3 eV off the gap in the median, and up to 1.4. On this structure r²SCAN's gap is 2.31 eV, and its least direct gap is 2.41 eV. Here k is in the reciprocal axes of the conventional cell."]}, "run_times": {"this_calculation": ["The learned potential PET-OMat, first guess at the structure, which DFT may not use (24 atoms): 9 s on 4 vCPUs (AMD EPYC).", "r²SCAN single point, 2 runs (24 atoms): 20 s (36 k-points, spin-polarised) and 29 s (120 k-points) on 16 vCPUs (AMD EPYC).", "r²SCAN single point (24 atoms, 20 k-points): 11 s on 4 vCPUs (Intel Xeon).", "r²SCAN relaxation, 2 runs (24 atoms): 9 s (120 k-points, 2 steps) and 10 s (36 k-points, 8 steps) on 16 vCPUs (AMD EPYC).", "B3LYP single point, 2 runs (24 atoms, 20 k-points): 19 s and 67 s (spin-polarised) on 16 vCPUs (AMD EPYC).", "PBEsol+U single point (24 atoms, 8 k-points, spin-polarised): 22 s on 4 vCPUs (Intel Xeon).", "B3LYP single point (24 atoms, 20 k-points, spin-polarised): 3.2 min on 16 vCPUs (AMD EPYC).", "B3LYP relaxation (24 atoms, 20 k-points, 8 steps): 85 s on 16 vCPUs (AMD EPYC).", "r²SCAN single point with band energies, 3 runs (24 atoms, 30 k-points): from 9 s (bands at 15 k-points) to 24 s (bands at 30 k-points) on 16 vCPUs (Intel Xeon), summing to 46 s.", "B3LYP single point with band energies (24 atoms, 30 k-points, bands at 3 k-points): 32 s on 16 vCPUs (AMD EPYC).", "Together these used 2.3 vCPU-hours."]}}